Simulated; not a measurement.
{"series": "The Al-rich antiphase boundary on (1 1 1), with the vector 1/2[1 -1 1], in CsCl type conductors", "what_changes": "the conductor", "about": "These values are gathered from the members' own records, and the series may have further members that aren't given here. A pair of members is compared in the methods that have both. The methods disagree on it if two put it in opposite orders, each by more than any stated margin, and it's otherwise too close to tell if one is within that margin. Signs are counted likewise. A percentage is null where the mean size is within the margin. Agreement between methods doesn't show that they're right.", "quantities": [{"quantity": "the specific resistance at 300 K, in fΩ m²", "methods_and_checks": [{"for": ["CoAl (CsCl type)"], "about": "A resistance is from the Landauer transmission, and leaves out the perfect crystals' ballistic one. We found no usable measurement of the resistance of a boundary or fault in such a compound. On elemental metals' clean boundaries this method missed its lab check, as in earlier studies, since real polycrystals resisted up to several times as much. These energies haven't been compared with measurements."}, {"for": ["IrAl (CsCl type), where it slid into another fault, of about [0.67 -0.33 0.16]", "NiAl (CsCl type)", "OsAl (CsCl type)", "RhAl (CsCl type), where it slid into another fault, of about [0.66 -0.34 0.19]", "RuAl (CsCl type)", "ScAl (CsCl type)"], "about": "Plane-wave DFT, of a sharp fault that r²SCAN relaxed. A resistance is from the Landauer transmission, and leaves out the perfect crystals' ballistic one. We found no usable measurement of the resistance of a boundary or fault in such a compound. On elemental metals' clean boundaries this method missed its lab check, as in earlier studies, since real polycrystals resisted up to several times as much. These energies haven't been compared with measurements."}], "members": [{"member": "CoAl (CsCl type)"}, {"member": "IrAl (CsCl type), where it slid into another fault, of about [0.67 -0.33 0.16]", "note": "Its two sides slid by a further 1.2 Å, so its vector is now about [0.67 -0.33 0.16] in the conventional cell's three vectors, and its values aren't those of the ideal antiphase boundary. In r²SCAN, PBEsol, LAK and PBEsol+SOC: a crystal's potential in the slab strays from its bulk's by over 0.15 eV somewhere, so the slab may be too short.", "r²SCAN": 5.75, "PBEsol": 4.77, "LAK": 7.23, "PBEsol+SOC": 7.0}, {"member": "NiAl (CsCl type)", "r²SCAN": 0.277, "PBEsol": 0.267, "LAK": 0.288}, {"member": "OsAl (CsCl type)", "r²SCAN": 1.37, "PBEsol": 1.25, "LAK": 1.42, "PBEsol+SOC": 1.33}, {"member": "RhAl (CsCl type), where it slid into another fault, of about [0.66 -0.34 0.19]", "note": "Its two sides slid by a further 1.1 Å, so its vector is now about [0.66 -0.34 0.19] in the conventional cell's three vectors, and its values aren't those of the ideal antiphase boundary. In r²SCAN, PBEsol and LAK: a crystal's potential in the slab strays from its bulk's by over 0.15 eV somewhere, so the slab may be too short.", "r²SCAN": 2.4, "PBEsol": 2.19, "LAK": 2.74}, {"member": "RuAl (CsCl type)", "r²SCAN": 1.35, "PBEsol": 1.25, "LAK": 1.48}, {"member": "ScAl (CsCl type)", "r²SCAN": 4.66, "PBEsol": 4.52, "LAK": 5.08}]}]}